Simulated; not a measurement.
{"fragment": "CH2N(CH)CH2", "formula": "C3H5N", "face": "Pt(111)", "about": "Part of a network of reactions for the thermal atomic layer deposition of Pt on itself. The slab was cut from the crystal at rev-vdW-DF2's lattice (a = 3.954 Å), and is 6.8 Å thick, with its lowest 50% of atoms held. In rev-vdW-DF2's tests of this slab with Cl, CO and an adatom, a finer k-mesh than the energies' moved an energy of adsorption by up to 0.02 eV (1.5%), a wider cell (where the site was the same) by 0.03 eV (1.7%), and more held layers by 0.04 eV (2.7%), where the percentages are of those energies' mean size.", "method": "Plane-wave PAW DFT. rev-vdW-DF2 made the structures and vibrations, from starts that learned potentials proposed, and r²SCAN+rVV10, optB88-vdW and RPBE are single points on those structures. optB88-vdW is close kin to rev-vdW-DF2, so their agreement shows little, and RPBE has no dispersion, so it binds large fragments too weakly. A star marks what is adsorbed. Each fragment is alone in its cell on a clean face, where a film that grows is crowded and rough. Energies are electronic, with no zero-point energy unless they say so. The slab is Pt76, with its lowest 38 atoms held, in a cell of 1.29 nm² by 25 Å, with a dipole correction. Its k-mesh is 2×2 shifted for structures and 3×3 shifted for energies, which are extrapolated from a Gaussian smearing of 0.2 eV. Each energy had a search for lower electronic states. rev-vdW-DF2's also tested for a magnet, and the other methods have spin only where it found one. Free molecules and solids were relaxed in rev-vdW-DF2 too, in cells and meshes of their own, and each method has one cutoff for them and the slab. Atoms count as bonded within 1.22 times the sum of their covalent radii plus 0.1 Å, and hollows of different stacking aren't told apart. Wavenumbers are with the slab held still, so by the reduced mass the stretch of a bond to one of its atoms is too low, by up to about half where that atom is much the lighter.", "search": "The learned potential PET-MAD relaxed 112 starts, which were made by docking it at random sites. It then tried 64 changes to the lowest. Another learned potential relaxed 144 more starts. DFT relaxed 5 of the proposed structures.", "known_errors": ["Against 9 binding energies of H, O and small molecules on Ru, Rh and Ir, derived from measurements, the mean absolute error was 0.33 eV (29% of the mean size) in rev-vdW-DF2, 0.49 (43%) in r²SCAN+rVV10, 0.33 (29%) in optB88-vdW and 0.29 (25%) in RPBE. In rev-vdW-DF2, all of them were too strong. RPBE's error is mostly that of NH₃ and two alkanes, which it binds too weakly or not at all. In rev-vdW-DF2, 7 differences between them of over 0.2 eV (0.61 on average) were 25% off, and 100% had the right sign. So rev-vdW-DF2 missed our pass mark (0.2 eV and 25%, with differences under 50% off and 85% right in sign). Trends between faces are barely tested. No measured case had a halogen, a precursor or a large ligand, or was on Mo or a compound.", "A random 75 early fragments were searched again, about three times as hard and from another seed. In rev-vdW-DF2 that found a state over 0.1 eV lower (3% of a mean formation energy) in 6 of them, by at most 0.8 eV. The larger ones among them had had about 50 to 65 starts on PET-MAD, where later ones have 112."], "first_starts_that_became_something_else_on_PET-MAD": {"cyclo[CH2CH2N(CH)]*": 5, "CH2N(C)CH2* + H*": 2, "cyclo[CH2CHN(CH2)]*": 2}, "formation_energy_eV": {"reaction": "3 CH4(g) + NH3(g) → CH2N(CH)CH2* + 5 H2(g)", "rev-vdW-DF2": 3.3, "r²SCAN+rVV10": 3.47, "optB88-vdW": 3.36, "RPBE": 5.08, "range": "1.78 eV, 47% of their mean size (0.17 eV without RPBE)", "signs": "agree"}, "in_rev-vdW-DF2": {"bonded": "C to 2 Pt; C to 1 Pt (×2)", "bonds_to_the_slab_Å": {"C1–Pt(s)": [2.01, 2.09], "C4–Pt(s)": [2.1], "C7–Pt(s)": [2.14]}, "own_bonds_Å": {"C1–H2": 1.1, "C1–N3": 1.47, "N3–C4": 1.4, "C4–H5": 1.09, "C4–H6": 1.09, "N3–C7": 1.43, "C7–H8": 1.1, "C7–H9": 1.09}, "bader_charge_e": 0.1, "bader_charges_e": {"C1": 0.14, "H2": 0.09, "N3": -1.0, "C4": 0.33, "H5": 0.06, "H6": 0.07, "C7": 0.29, "H8": 0.06, "H9": 0.07}, "work_function_eV": {"clean": 5.95, "with_it": 5.1}, "d_band_centre_of_the_bonded_atoms_when_clean_eV": -2.18, "largest_move_of_a_slab_atom_Å": 0.29, "wavenumbers_cm-1": "151 183 251 343 433 448 507 553 595 700 742 789 814 895 966 1078 1080 1157 1230 1282 1402 1435 2967 2978 2996 3064 3084", "poses_and_their_eV_above_it_on_the_structures_mesh": [["C to 2 Pt; C to 1 Pt (×2)", 0.0], ["C to 2 Pt; C to 1 Pt", 0.13], ["C to 1 Pt (×3)", 0.19], ["C to 1 Pt (×3)", 0.23]], "structure_Å": "C1 0.00 0.00 1.63; H2 0.52 -0.60 2.39; N3 -1.09 0.78 2.22; C4 -0.98 2.18 2.13; H5 -1.83 2.71 2.58; H6 0.00 2.55 2.43; C7 -2.42 0.24 2.18; H8 -3.10 0.86 2.77; H9 -2.42 -0.81 2.48; Pt(s) -0.68 -1.00 0.02; Pt(s) 1.36 0.82 0.26; Pt(s) -1.09 2.21 0.03; Pt(s) -3.22 0.28 0.20"}, "run_times": ["a search for a fragment's poses with the learned potential PET-MAD (85 atoms): 844 s on 16 vCPUs (Intel Xeon).", "relaxations with a learned potential, and not DFT (85 atoms): 16 s on one shared H100.", "rev-vdW-DF2 relaxation of a slab, 6 runs (76 to 85 atoms): 84 to 226 s each on 16 vCPUs (AMD EPYC, Intel Xeon).", "rev-vdW-DF2 single point on a slab, with a search for lower electronic states, 3 runs (76 to 85 atoms): 26 to 585 s each on 16 vCPUs (AMD EPYC, Intel Xeon).", "r²SCAN+rVV10 single point on a slab, with a search for lower electronic states, 2 runs (76 to 85 atoms): 201 to 580 s each on 16 vCPUs (AMD EPYC, Intel Xeon).", "optB88-vdW single point on a slab, with a search for lower electronic states, 2 runs (76 to 85 atoms): 106 to 119 s each on 16 vCPUs (AMD EPYC).", "RPBE single point on a slab, with a search for lower electronic states, 2 runs (76 to 85 atoms): 64 to 88 s each on 16 vCPUs (AMD EPYC, Intel Xeon).", "rev-vdW-DF2 force constants of an adsorbate by finite differences in the DFT code, 2 runs (85 atoms): 764 to 891 s each on 16 vCPUs (AMD EPYC)."]}